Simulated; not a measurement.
{"formula": "Ca3Pb(CO3)4", "space_group": "R32", "property": "spin–orbit splittings at the band edges", "method": {"name": "r²SCAN with spin–orbit coupling", "program": "dft", "known_error": "In our tests on 11 semiconductors with no atom heavier than tellurium, r²SCAN's split-off energies were typically 5% under the measured ones (in Carrier and Wei, arXiv:cond-mat/0403409), while its gaps are usually too narrow, and its spin splittings have had only one test against measurement (Sakano et al., arXiv:1205.3005)."}, "notes": ["The bands, and so the gap, were made self-consistent with spin–orbit coupling, with no atom moved.", "Coordinates of k are in the reciprocal axes of the conventional cell.", "The remaining notes are on the crystal's structure and ground state.", "The gap in r²SCAN is typically 20 to 30% too narrow, by our tests.", "With spin–orbit coupling a gap in r²SCAN is usually too narrow, so it needn't be nearer the real one than the gap without."], "structure": {"cell": {"a": 10.192, "c": 8.735}, "sites": [["Ca", "9d", 0.5339, 0, 0], ["Pb", "3a", 0, 0, 0], ["C", "3b", 0, 0, 0.5], ["C", "9e", 0.4658, 0, 0.5], ["O", "9e", 0.5919, 0, 0.5], ["O", "9e", 0.8738, 0, 0.5], ["O", "18f", 0.0067, 0.2074, 0.824]], "relaxed_in": "r²SCAN", "starting_structure": "a calculated one from the Alexandria database"}, "values": {"r²SCAN_gap_without_the_coupling_eV": 4.86, "r²SCAN_gap_with_the_coupling_eV": 3.96, "valence_top_at": "zone-boundary point k = (0, 1, 0.5)", "conduction_bottom_at": "near k = (0, 1, 0.25)", "valence_spin_splitting_meV": 0, "valence_spin_splitting_coefficient_α_eV_Å": "under 0.05", "conduction_spin_splitting_meV": 82, "conduction_spin_splitting_coefficient_α_eV_Å": 0.21}, "ground_state": {"method": "r²SCAN", "program": "dft", "energy_above_hull_meV_per_atom": 12, "magnetic_order": "none"}, "notes_on_the_results": {"notes": ["Without the coupling, the conduction edge at the zone-boundary point k = (0.5, 0.5, 0) has three levels within 726 meV. With it, the second pair of levels there lies 1.30 eV higher than the first, and the third 1.64 eV higher. The closest fit to one threefold level has a split-off energy of 1.38 eV. That doesn't count as a value, since levels so far apart may be unrelated, and fit by chance.", "Without the coupling, the valence edge isn't a threefold level that lies clear of the other bands, so it gets no split-off energy.", "Spins at the valence edge: the band's two branches lie within 1 meV of each other. Near the zone-boundary point k = (0, 1, 0.5) they have no splitting that is linear in k, or one with a coefficient under 0.05 eV Å. The fit gives about 0.012, which is too small to be resolved here.", "Spins at the conduction edge: the band's two branches lie 82 meV apart. The edge lies 0.180 Å⁻¹ from the zone-boundary point k = (0, 1, 0.5), where time reversal makes them meet, and 13 meV lower than the band there. Near that point they part by 2αk, with a linear coefficient α of 0.21 eV Å along [0 0 1] and 0.12 across it. The spins point towards the point or away from it, in a radial pattern. Their component along any one axis makes up at most 85% of their squared length, with each direction of k weighted by its splitting squared. But the spin–orbit field that splits the branches keeps less to one axis than the spins do, since they follow it more fully along some axes than along others. The field's share, which is the largest α² over the sum of α² along α's three principal axes, is 58%, and counts as the overall share. Rashba's pattern makes up 0% of the spins' squared length, with the same weights."]}, "run_times": {"this_property": ["r²SCAN+SOC single point with band energies (20 atoms, 54 k-points, with a search for the band edges over many further k-points): 34 s on 16 vCPUs (AMD EPYC)."]}}